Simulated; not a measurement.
{"formula": "Bi2NiO6", "space_group": "P4_2/mnm", "property": "band gap and magnetic moments under pressure", "method": {"name": "r²SCAN+U (U = 2.4 eV on Ni), from cells of slightly less and more volume with the shape and atoms relaxed, at 0 K", "program": "dft", "known_error": "In our tests of r²SCAN on nine mostly stiff crystals without moments, the gap's dE/d ln V was on average 1.0 eV from the measured one and its dE/dP 7 meV per GPa, though a soft crystal's error per GPa can be many times that, and those tests say nothing of a magnet's slopes."}, "notes": ["The remaining notes are on the crystal's structure and ground state.", "The ground state's band edges weren't searched for again with spin–orbit coupling, so its gap with that may be too wide. The ground state's two gaps alone don't show whether spin–orbit coupling has inverted the bands.", "In our tests on oxides of divalent Mn or Ni, the gap in r²SCAN with a U was mostly too narrow, by up to 1.8 eV.", "r²SCAN+U can choose the wrong magnetic order, or give one to a crystal that really has none."], "caution": "Some of these results are doubtful; see the notes after them.", "structure": {"cell": {"a": 4.83, "c": 9.727}, "sites": [["Bi", "4e", 0, 0, 0.3329], ["Ni", "2a", 0, 0, 0], ["O", "4f", 0.3012, 0.3012, 0], ["O", "8j", 0.309, 0.309, 0.3366]], "relaxed_in": "r²SCAN+U (U = 2.4 eV on Ni)", "starting_structure": "a calculated one from the Materials Project"}, "values": {"gap_slope_with_pressure_meV_per_GPa": null, "gap_slope_with_log_volume_eV": null, "least_direct_gap_slope_with_log_volume_eV": -1.89, "log_moment_slope_with_log_volume": 0.05, "hydrostatic_bulk_modulus_GPa": 150}, "ground_state": {"method": "r²SCAN+U", "program": "dft", "energy_above_hull_meV_per_atom": 10, "band_gap_eV": 0.11, "band_gap_with_spin_orbit_eV": 0.12, "magnetic_order": "antiferromagnetic"}, "notes_on_the_results": {"notes": ["With 1% less and more volume (steps of 0.01 in ln V), and the shape and atoms relaxed, in the same magnetic order, the pressure changes by +1.54 and −1.46 GPa, which is a bulk modulus of 150 GPa. Each 1% of volume changes a by 0.42% and c by 0.16%.", "The r²SCAN+U gap changes by +5 meV when squeezed and by −22 meV when stretched. Those make no single slope, as the top of the valence bands moves to another k-point when stretched. The squeezed side alone gives a dE/d ln V of −0.45 eV and the stretched side −2.16, and neither counts as a result.", "The least direct gap changes by +19 meV when squeezed and by −19 meV when stretched, so its dE/d ln V is −1.89 eV and its dE/dP is 12.6 meV per GPa.", "The integral of the spin density's size, which is 0.22 μB per atom, changes by −0.05% when squeezed and by +0.04% when stretched, so d ln m/d ln V is 0.05.", "Spin–orbit coupling may invert the bands, and these values, which leave it out, could then be far off."]}, "run_times": {"this_property": ["r²SCAN+U relaxation in a fixed cell, 6 runs (36 atoms, 90 k-points, spin-polarised): from 2.1 min (4 steps) to 5.2 min (7 steps) on 16 vCPUs, summing to 21 min.", "r²SCAN+U single point with band energies, 3 runs (36 atoms, 90 k-points, spin-polarised): from 2.0 min (bands at 92 k-points) to 2.7 min (bands at 122 k-points) on 16 vCPUs (AMD EPYC), summing to 7.2 min.", "Together these used 7.6 vCPU-hours."]}}